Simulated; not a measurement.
{"formula": "Sc3VO", "space_group": "P4/mmm", "property": "plasma frequency and Fermi velocity", "method": {"name": "r²SCAN", "program": "The DFT code and BoltzTraP2 26.3.1", "known_error": "In our tests on 28 metals, its plasma frequencies missed the measured ones by 13% in the median and were mostly too high, most of all in the magnets Fe and FeSn, at 1.7 and 2.6 times the measured."}, "notes": ["BoltzTraP2 interpolated the bands from 126 irreducible k-points. The sums over the Fermi surface are at 300 K, without spin–orbit coupling. The plasma frequency is Drude's, unscreened. All electrons are taken to have one mean free path λ, which isn't calculated. Correlations that make electrons heavier are left out.", "These are the figures of the magnetic order that is given, and can change much with that order.", "The remaining notes are on the crystal's structure and ground state.", "r²SCAN can give a metal moments that are too large, or that the real one lacks, and can choose the wrong order."], "caution": "The crystal's structure or ground state is in some doubt; see the notes after the results.", "structure": {"cell": {"a": 4.579, "c": 4.189}, "sites": [["Sc", "1a", 0, 0, 0], ["Sc", "2e", 0, 0.5, 0.5], ["V", "1c", 0.5, 0.5, 0], ["O", "1b", 0, 0, 0.5]], "relaxed_in": "r²SCAN", "starting_structure": "a calculated one from the Alexandria database"}, "values": {"plasma_frequency_eV": 1.38, "rms_fermi_velocity_1e5_m_per_s": 1.68, "resistivity_times_mean_free_path_1e-16_ohm_m2": 49.0, "lowest_plasma_frequency_eV": 1.36, "highest_plasma_frequency_eV": 1.39, "resistivity_times_mean_free_path_along_best_axis_1e-16_ohm_m2": 46.3, "resistivity_times_mean_free_path_along_worst_axis_1e-16_ohm_m2": 50.5}, "ground_state": {"method": "r²SCAN", "program": "dft", "energy_above_hull_meV_per_atom": 66, "magnetic_order": "antiferromagnetic"}, "notes_on_the_results": {"notes": ["The plasma frequency is 1.39 eV in the ab plane and 1.36 along c, with a root mean square of 1.38. On their own k-mesh, these sums have 0.45 states per eV and atom at the Fermi level.", "The resistivity times λ is 50.5 × 10⁻¹⁶ Ω m² in the ab plane and 46.3 along c, with a harmonic mean of 49.0.", "The remaining notes are on the crystal's structure and ground state.", "The crystal's relaxation began in space group Pm-3m with 5 atoms in the primitive cell, and didn't keep that symmetry.", "Against the structure on which the magnetic orders were first compared, the lowest one's relaxation strains the crystal by up to 5.3%."]}, "run_times": {"this_property": ["r²SCAN single point with band energies, 3 runs (10 atoms, 486 k-points, spin-polarised): from 13 s (bands at 50 k-points) to 25 s (bands at 320 k-points) on 16 vCPUs (AMD EPYC), summing to 55 s.", "BoltzTraP2, band interpolation and Boltzmann transport, 2 runs (10 atoms, 12 bands): 5 s (50 irreducible k-points) and 5 s (126 irreducible k-points) on 4 vCPUs (AMD EPYC).", "Together these used 15 vCPU-minutes."]}}